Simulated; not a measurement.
{"material": "amorphous SiO₂/largely crystalline HfO₂ with an oxide layer of Sc", "family": "dipole layers between amorphous silica and largely crystalline hafnia", "design": {"dopant": "Sc", "codopant": null, "share": 50}, "added_cations_1e14_per_cm2": {"Sc": 7.26}, "method": "Learned potentials made this structure. NEP89 quenched the two films, and PET-MAD relaxed them, and then, with every mass set to 25 u, melted the middle of the stack at 5000 K, held it at 3200 K for 4.5 ps, cooled it to 1400 K in 9 ps and then to 100 K, and relaxed it. r²SCAN in our DFT code at 500 eV (PAW, Γ point, dipole correction) then relaxed it for up to 12 steps, towards 0.12 eV/Å. Atoms tagged 0 stayed where the potentials put them, and those tagged 2 moved as one body. The undoped stacks' and crystalline oxides' values were calculated beforehand in our DFT code, with the same PAW files. A threshold shift is the vacuum step of a blank, which is the same stack with a layer of HfO₂, less this stack's.", "check_against_measurements": {"summary": "This method missed its check against measured shifts twice. At first, against the stack with no layer, only three of La, Al, Y, Mg and Sc had the right sign, where four were asked. The blank was brought in after that, and Ti, Ta, Sr and three lanthanides were tried, the last with Y standing in for them in the melt. Differences between layers were then 0.32 V off (root mean square), where 0.25 was allowed and predicting no change gives 0.44. Against the blank, ten of the 11 shifts were too negative, and two of the three measured as positive weren't reproduced. The most negative shift was about twice the largest reported for it, and for the four new elements with negative measured shifts, differences were no better than predicting none. So the check supports a large change's direction, and not its size. Most measured doses are unknown, and two values are inferred from abstracts. The other elements, and the gap, thickness and energy, are unchecked.", "properties": {"threshold shift": {"bar": "missed, with differences between layers 0.32 V off, where 0.25 was allowed and predicting no change gives 0.44, and two of three measured positive shifts not reproduced", "least_change_taken_as_resolved": "0.75 V"}}}, "limits": "There is no silicon channel, gate metal or fixed charge, and the layer was put at the interface by hand. The potentials have no explicit long-range electrostatics. PET-MAD's energies favour large dipoles more than r²SCAN's do, so it probably exaggerates differences between layers. The slab's free faces can set its gap. The melt's height is fixed by an assumed volume for each oxide, which the added thickness mostly repeats.", "zero_of_the_shifts": "The blank only adds HfO₂ to HfO₂, which should shift nothing, yet its vacuum step lies 0.26 ± 0.05 V from that of the stack with no layer, for an unknown cause. So the zero of these shifts is unsure by about that much, and those from the blank were mostly more negative than the measured ones. This layer's mean shift is negative from the blank and positive from the stack with no layer, so the calculation doesn't show which way it moves a threshold.", "cells": 127, "threshold_shift_V": {"mean": -0.062, "standard_error": 0.065}, "added_thickness_angstrom": {"mean": 2.118, "standard_error": 0.021}, "slab_gap_r2SCAN_plus_HSE06_opening_eV": {"mean": 5.103, "standard_error": 0.05}, "energy_per_cation_from_crystalline_oxide_eV": {"mean": 0.262, "standard_error": 0.033}, "single_cells_shifts_V": [-0.47, -0.29, 0.64, -0.2, -0.69, 1.85, -1.29, -1.73, 0.01, 0.14, -1.2, -0.58, -0.6, 0.24, 0.26, -0.12, -1.21, -0.94, 0.91, 1.65, -0.22, -0.38, -0.57, 0.45, 0.67, 1.46, -0.3, -0.39, -0.3, 0.99, -0.29, -1.12, -1.3, 0.44, 0.11, -0.42, -0.97, 0.09, 0.82, 0.45, -0.56, 1.63, -1.03, -0.15, 0.02, 0.5, 0.59, -0.47, -0.13, -0.74, 1.12, -0.23, -0.12, 0.63, 0.44, 0.83, 0.39, -0.25, -0.8, 0.17, 0.35, -0.99, -0.13, -0.16, -0.82, -0.39, 0.4, -0.69, 0.53, -0.43, 0.17, 0.33, 0.13, -0.26, 0.22, -1.2, -1.49, -1.29, -2.15, 0.08, 0.23, -0.04, -0.01, -0.54, -1.01, 0.44, 0.38, -0.22, -1.19, 0.27, 0.39, 0.89, -0.0, -0.25, 0.08, 0.16, -1.31, 1.0, 0.09, -0.69, 0.43, 0.6, -0.43, 1.76, -0.09, -0.3, -0.4, -0.02, 0.18, -0.17, -0.6, 0.2, 0.21, -0.05, 0.24, 1.01, -0.08, 0.01, 0.27, 0.58, 1.2, 1.2, -0.62, -0.28, -0.01, 0.08, -1.03], "report": "Means over 127 cells, each ± its standard error. Learned potentials melted, quenched and relaxed them, and r²SCAN relaxed their middles further.\nLeft out: 1 because an atom of the melt reached an outer face.\nThreshold shift from the blank: −0.06 ± 0.06 V. Single cells scatter by 0.73 V, with quartiles of −0.47, −0.04 and +0.38 V.\nThat is a dipole of −0.02 ± 0.02 D for each added cation, counted positive where the hafnia's side is positive.\nFrom the stack with no layer, the shift would be +0.21 ± 0.07 V. The check against measurements didn't settle which zero is better.\nFormal ionic charges on the same atoms, with no electronic screening, would give +0.12 ± 0.27 V from the blank.\nIn 4 of the cells, HSE06 at fixed atoms moves the shift by +0.00 ± 0.02 V. That isn't included.\nMeasured with Sc alone, in other stacks: −0.05 V for a whole film of its oxide, with fixed charge taken out (Adachi et al., ECS Transactions 11(4), 157, 2007).\nSc: effective coordination number 4.8, with Sc–O bonds of 2.07 Å. Of its oxygens, 43% also bind Si and 62% Hf. Its depths have a standard deviation of 1.9 Å.\nAgainst the stack with no layer, Si–O–Si bridges change by −3.0 ± 0.2 a cell, and oxygens on just one Si by +6.1 ± 0.4. Against the blank, whose HfO₂ itself opens about two bridges, they change by −1.0 ± 0.2 and +1.9 ± 0.4.\nThickness added to the stack with no layer: +2.12 ± 0.02 Å. The melt was held 2.18 Å taller, by an assumed 30.0 Å³ for each added cation with its oxygen, so this thickness mostly repeats an input.\nGap of the whole slab: 5.10 ± 0.05 eV, against 5.09 in the blank. It is r²SCAN's mean of 4.01 eV, plus the 1.09 eV that HSE06 adds in 4 of the cells.\nIn r²SCAN the highest filled state lies 95% on O, with 32% in the two unmelted outer layers. In r²SCAN the lowest empty state lies 39% on Hf, 35% on O, 25% on Sc, with 47% in the two unmelted outer layers. A state's shares are as our DFT code divides it among the atoms, and another division would give other shares.\nEnergy to take in a cation from Sc₂O₃ (space group 206, relaxed in r²SCAN in VASP): +0.26 ± 0.03 eV. It includes what the fast quench leaves in the glass.\nr²SCAN's root mean square force on the melted atoms was 0.16 eV/Å before it relaxed them. The largest force left in a cell has a median of 0.10 eV/Å, and is at most 1.20.", "run_times": ["melt and quench of 2 cells with the learned potential PET-MAD, 64 runs (164 atoms): 3,988 to 5,623 s each on 4 vCPUs (AMD EPYC).", "r²SCAN relaxation in our DFT code, 127 runs (164 atoms): 100 to 1,087 s each on 16 vCPUs (AMD EPYC, Intel Xeon).", "HSE06 single point in our DFT code, 4 runs (164 atoms): 388 to 533 s each on 16 vCPUs (AMD EPYC)."]}